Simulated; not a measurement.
{"formula": "Mn3Nb(PO4)6", "space_group": "R3", "property": "plasma frequency and Fermi velocity", "method": {"name": "r²SCAN+U (U = 1.7 eV on Mn)", "program": "The DFT code and BoltzTraP2 26.3.1", "known_error": "In our tests on 28 metals, its plasma frequencies missed the measured ones by 13% in the median and were mostly too high, most of all in the magnets Fe and FeSn, at 1.7 and 2.6 times the measured."}, "notes": ["BoltzTraP2 interpolated the bands from 226 irreducible k-points. The sums over the Fermi surface are at 300 K, without spin–orbit coupling. The plasma frequency is Drude's, unscreened. All electrons are taken to have one mean free path λ, which isn't calculated. Correlations that make electrons heavier are left out.", "These figures depend on the U, and this method can leave a real Mott insulator metallic.", "These are the figures of the magnetic order that is given, and can change much with that order.", "The remaining notes are on the crystal's structure and ground state.", "r²SCAN+U can choose the wrong magnetic order, or give one to a crystal that really has none."], "caution": "The crystal's structure or ground state is in some doubt; see the notes after the results.", "structure": {"cell": {"a": 8.211, "c": 21.699}, "sites": [["Mn", "3a", 0, 0, 0], ["Mn", "3a", 0, 0, 0.2115], ["Mn", "3a", 0, 0, 0.5069], ["Nb", "3a", 0, 0, 0.7205], ["P", "9b", 0.0046, 0.2909, 0.606], ["P", "9b", 0.0137, 0.7289, 0.1104], ["O", "9b", 0.018, 0.821, 0.0489], ["O", "9b", 0.0247, 0.1905, 0.9461], ["O", "9b", 0.0784, 0.2177, 0.2606], ["O", "9b", 0.0825, 0.218, 0.5551], ["O", "9b", 0.1432, 0.4722, 0.3334], ["O", "9b", 0.1497, 0.6887, 0.4374], ["O", "9b", 0.1946, 0.7383, 0.829], ["O", "9b", 0.2107, 0.763, 0.1231]], "relaxed_in": "r²SCAN+U (U = 1.7 eV on Mn)", "starting_structure": "a calculated one from the Alexandria database"}, "values": {"plasma_frequency_eV": 0.33, "rms_fermi_velocity_1e5_m_per_s": 0.34, "resistivity_times_mean_free_path_1e-16_ohm_m2": 175, "lowest_plasma_frequency_eV": 0.27, "highest_plasma_frequency_eV": 0.41, "resistivity_times_mean_free_path_along_best_axis_1e-16_ohm_m2": 119, "resistivity_times_mean_free_path_along_worst_axis_1e-16_ohm_m2": 228, "spin_polarisation_of_current_percent": 99}, "ground_state": {"method": "r²SCAN+U", "program": "dft", "energy_above_hull_meV_per_atom": 44, "magnetic_order": "ferrimagnetic", "kind_of_order_is_decided_in_this_method": false}, "notes_on_the_results": {"notes": ["The plasma frequency is 0.27 eV in the ab plane and 0.41 along c, with a root mean square of 0.33.", "The resistivity times λ is 228 × 10⁻¹⁶ Ω m² in the ab plane and 119 along c, with a harmonic mean of 175.", "The mean plasma frequency is 0.33 eV for the majority spin and 0.03 eV for the minority spin, which add in squares. In these sums the two spins have 0.44 and 0.00 states per eV and atom. With one relaxation time, the current's spin polarisation is 99%, in favour of the majority spin.", "The remaining notes are on the crystal's structure and ground state.", "The magnetic order is undecided, since the lowest states are too close to rank with confidence.", "The ground state's Fermi level lies less than 0.1 eV below a gap of about 1.8 eV, with 1 hole between them for every 34 atoms. A functional without exact exchange, or a high symmetry, can spread out a carrier that the real crystal traps.", "The crystal comes out as a metal with its U, which suits insulators: a U favours moments, and an order of charges or orbitals that would open a gap can be missed."]}, "run_times": {"this_property": ["r²SCAN+U single point with band energies, 5 runs (34 atoms, 6×6×6 k-mesh, spin-polarised): from 82 s (bands at 40 k-points) to 4.8 min (bands at 320 k-points) on 16 vCPUs (AMD EPYC), summing to 15 min.", "BoltzTraP2, band interpolation and Boltzmann transport, 3 runs (34 atoms, 15 bands): from 6 s (40 irreducible k-points) to 6 s (226 irreducible k-points) on 4 vCPUs (AMD EPYC), summing to 18 s.", "Together these used 4.0 vCPU-hours."]}}